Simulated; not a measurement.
{"formula": "Y7C3OI6", "space_group": "Pmma", "property": "Bader charges", "method": {"name": "r²SCAN+rVV10, with Bader's analysis of the density", "program": "our DFT code", "known_error": "In our tests on over 100 crystals, our DFT code's and VASP's mean charges of an element differed by 0.01 e in the median, and by about 0.3 e at most, in perchlorates, where our DFT code's match a calculation with all the electrons."}, "notes": ["Sites are numbered by element in the order of the structure's list, and are given only where an element's atoms differ by 0.05 e or more.", "A Bader charge is not an oxidation state: in a salt it's usually smaller, and in an alloy it also counts how the atoms share the space.", "Our own script averages the atoms' charges, and gives any maximum of the density on a bond between two like atoms of a non-metal or metalloid to those atoms.", "Electrons between the atoms, as in an electride, count as an atom's unless the density has a maximum there.", "The values leave out spin–orbit coupling."], "structure": {"cell": {"a": 22.486, "b": 3.841, "c": 10.833}, "sites": [["Y", "2e", 0.25, 0, 0.0127], ["Y", "4i", 0.0307, 0, 0.1442], ["Y", "4j", 0.1054, 0.5, 0.9318], ["Y", "4j", 0.166, 0.5, 0.2107], ["C", "2b", 0, 0.5, 0], ["C", "4i", 0.1373, 0, 0.0776], ["O", "2f", 0.25, 0.5, 0.1137], ["I", "2e", 0.25, 0, 0.3888], ["I", "2f", 0.25, 0.5, 0.7913], ["I", "4i", 0.0921, 0, 0.7103], ["I", "4j", 0.0593, 0.5, 0.3738]], "relaxed_in": "r²SCAN+rVV10", "starting_structure": "a calculated one from the Materials Project"}, "values": {"mean_charges_e": {"Y": 1.84, "C": -2.35, "O": -1.45, "I": -0.73}, "charges_of_unlike_sites_e": {"Y1": 1.95, "Y2": 1.79, "Y3": 1.79, "Y4": 1.87}, "mean_basin_volumes_Å3": {"Y": 15.3, "C": 22.1, "O": 12.8, "I": 46.2}}, "ground_state": {"method": "r²SCAN+rVV10", "program": "our DFT code", "energy_above_hull_meV_per_atom": 0, "magnetic_order": "none"}, "notes_on_the_results": {"notes": ["The remaining notes are on the crystal's structure and ground state.", "The ground state's Fermi level lies about 0.4 eV above a gap of about 1.1 eV, with 2 electrons between them for every 34 atoms."]}, "run_times": {"this_property": ["Our DFT code, r²SCAN+rVV10 single point with Bader charges (34 atoms, 112 k-points): 48 s on 16 vCPUs (AMD EPYC)."]}}